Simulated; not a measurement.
{"formula": "Nb", "space_group": "Im-3m", "property": "relaxed structure and ground state", "method": {"name": "vdW-DF3-opt2", "program": "VASP 6.6.1", "in_general": "The crystal is relaxed with density functional theory in VASP, a plane-wave PAW code, using vdW-DF3-opt2, a nonlocal van der Waals functional, with spin. DFT starts from a learned potential's guess (PET-MAD or PET-OMat) where that lies near the starting structure, and from the starting structure too where the guess goes far. A few collinear magnetic orders are tried wherever a moment survives, and the relaxation keeps the starting symmetry unless such an order lowers it. All this is at 0 K, for perfectly ordered crystals, without zero-point energy, spin–orbit coupling or a Hubbard U. VASP gives the energies, forces and stresses, and our own optimiser moves the atoms and the cell, with the stress corrected for the finite cutoff."}, "structure": {"cell": {"a": 3.288}, "sites": [["Nb", "2a", 0, 0, 0]], "relaxed_in": "vdW-DF3-opt2", "starting_structure": "a measured one from the Crystallography Open Database", "before_relaxation": {"space_group": "Im-3m", "cell": {"a": 3.306}, "sites": [["Nb", "2a", 0, 0, 0]]}}, "values": {"volume_Å3_per_atom": 17.77, "density_g_per_cm3": 8.68, "formation_energy_eV_per_atom": 0.0, "band_gap_eV": 0.0, "magnetic_order": "none"}, "measured": ["Measured at an unlisted temperature: a = 3.300 Å (Wyckoff, Crystal Structures, volume 1, 1963; COD 9008546). The relaxed volume is 1.1% smaller.", "The calculation began from the structure of COD 1539041 (Roberge, Journal of the Less-Common Metals 40, 161, 1975)."], "notes_on_the_results": {"notes": ["Relaxed Nb: space group Im-3m, 1 atom in the primitive cell, 17.77 Å³ per atom, 8.68 g/cm³", "Neighbours: Nb has 14 Nb (8 at 2.85 and 6 at 3.29 Å).", "Formation energy: 0.000 eV per atom, from bcc Nb (space group Im-3m).", "Magnetism: no moments. No lower state came from starting with parallel or opposed spins. The first, coarse run had moments, which died in the relaxation.", "Band gap (vdW-DF3-opt2): none, so it is a metal. The density of states at the Fermi level, averaged over about 0.1 eV, is 1.52 per eV per atom."]}, "run_times": {"this_calculation": ["VASP, vdW-DF3-opt2 single point, 6 runs (light settings): from 9 s (1 atom, 13×13×13 k-mesh) to 30 s (2 atoms, 1,024 k-points, spin-polarised) on 16 vCPUs, summing to 1.7 min.", "The learned potential PET-OMat, finite-difference Hessian to precondition DFT's relaxation, 3 runs (1 atom): 9 to 12 s each on 4 vCPUs (AMD EPYC), summing to 31 s.", "VASP, vdW-DF3-opt2 relaxation, 3 runs (1 atom, 3 steps): from 39 s (19×19×19 k-mesh) to 52 s (14×14×14 k-mesh, spin-polarised) on 16 vCPUs, summing to 2.4 min.", "VASP, vdW-DF3-opt2 single point with band energies (1 atom, 14×14×14 k-mesh, bands at 198 k-points): 21 s on 16 vCPUs (AMD EPYC).", "Together these used 72 vCPU-minutes."]}}